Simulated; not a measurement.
{"formula": "Ca2Sb3", "space_group": "Pnna", "property": "electric field gradients and quadrupole couplings", "method": {"name": "r²SCAN+rVV10", "program": "dft", "known_error": "In our tests on 74 crystals, 83 quadrupole couplings of various elements lay typically 10% from the measured ones, and within 25% four times in five, though small ones can be far off."}, "notes": ["The gradients are for atoms at rest. Vzz is the tensor's principal value of largest size. A coupling is the size of eQVzz/h, for the isotope's tabulated quadrupole moment Q (Stone, IAEA, INDC(NDS)-0833, 2021). A site's number counts its element's sites in the structure's order.", "Spin–orbit coupling is left out, which can move the gradients at and beside Sb. In our tests it moved some heavy elements' by next to nothing, and Bi's in Bi₂Se₃ by over half."], "caution": "Some of these results are doubtful; see the notes after them.", "structure": {"cell": {"a": 14.552, "b": 6.433, "c": 6.232}, "sites": [["Ca", "4c", 0.25, 0, 0.0627], ["Ca", "4d", -0.0006, 0.25, 0.25], ["Sb", "4d", 0.4248, 0.25, 0.25], ["Sb", "8e", 0.1549, 0.0668, 0.5804]], "relaxed_in": "r²SCAN+rVV10", "starting_structure": "a guess, made by putting other elements into another crystal's structure, and relaxing or resizing it with learned potentials"}, "values": {"sites": {"Ca1": {"Vzz_1e21_V_per_m2": 0.66, "asymmetry": 0.49, "isotope": "43Ca", "quadrupole_coupling_size_MHz": 0.654, "highest_NQR_line_MHz": 0.137}, "Ca2": {"Vzz_1e21_V_per_m2": 0.68, "asymmetry": 0.85, "isotope": "43Ca", "quadrupole_coupling_size_MHz": 0.666, "highest_NQR_line_MHz": 0.132}, "Sb1": {"Vzz_1e21_V_per_m2": 37.4, "asymmetry": 0.51, "Vzz_axis": "at 22° to its shortest bond (to Sb)", "isotope": "121Sb", "quadrupole_coupling_size_MHz": 492, "highest_NQR_line_MHz": 141}, "Sb2": {"Vzz_1e21_V_per_m2": -43.5, "asymmetry": 0.34, "Vzz_axis": "at 88° to its shortest bond (to Sb)", "isotope": "121Sb", "quadrupole_coupling_size_MHz": 571, "highest_NQR_line_MHz": 168}}}, "ground_state": {"method": "r²SCAN+rVV10", "program": "dft", "energy_above_hull_meV_per_atom": 0, "magnetic_order": "none"}, "notes_on_the_results": {"notes": ["By Löwdin's projections, Sb1's p orbital along the axis of Vzz holds 0.99 electrons, and the two across it 1.42 each on average; Sb2's p orbital along the axis of Vzz holds 1.52 electrons, and the two across it 1.02 each on average. These counts move charge from anions to cations, so they compare only between sites with like neighbours, and to about 0.03 electron. In our tests such counts followed large changes of a gradient, but not always those of about 10%.", "At Ca1 and Ca2, a coarser mesh of k-points may change the gradient by up to a quarter, or by 0.04 × 10²¹ V/m² where it is small.", "Where the asymmetry is near 1, Vzz's sign and axis say little."]}, "run_times": {"this_property": ["r²SCAN+rVV10 single point with electric field gradients, 2 runs (20 atoms): 15 s (168 k-points) and 33 s (300 k-points) on 16 vCPUs.", "r²SCAN+rVV10 single point (20 atoms, 168 k-points): 37 s on 16 vCPUs (AMD EPYC).", "Together these used 23 vCPU-minutes."]}}